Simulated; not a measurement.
{"formula": "La2CuGaS5", "space_group": "Cmc2_1", "property": "spin–orbit splittings at the band edges", "method": {"name": "r²SCAN with spin–orbit coupling", "program": "dft", "known_error": "In our tests on 11 semiconductors with no atom heavier than tellurium, r²SCAN's split-off energies were typically 5% under the measured ones (in Carrier and Wei, arXiv:cond-mat/0403409), while its gaps are usually too narrow, and its spin splittings have had only one test against measurement (Sakano et al., arXiv:1205.3005)."}, "notes": ["The bands, and so the gap, were made self-consistent with spin–orbit coupling, with no atom moved.", "The remaining notes are on the crystal's structure and ground state.", "r²SCAN puts Cu's and Ag's filled d levels too high, so such a compound's gap is typically 0.6 to 1.1 eV too narrow, and can close."], "structure": {"cell": {"a": 3.929, "b": 17.292, "c": 11.519}, "sites": [["La", "4a", 0, 0.1158, 0], ["La", "4a", 0, 0.1342, 0.3825], ["Cu", "4a", 0, 0.2435, 0.604], ["Ga", "4a", 0, 0.4281, 0.2326], ["S", "4a", 0, 0.0441, 0.6299], ["S", "4a", 0, 0.2918, 0.0264], ["S", "4a", 0, 0.3173, 0.3365], ["S", "4a", 0, 0.3592, 0.6878], ["S", "4a", 0, 0.4977, 0.9007]], "relaxed_in": "r²SCAN", "starting_structure": "a calculated one from the Alexandria database"}, "values": {"r²SCAN_gap_without_the_coupling_eV": 1.23, "r²SCAN_gap_with_the_coupling_eV": 1.23, "valence_top_at": "Γ", "conduction_bottom_at": "Γ", "valence_spin_splitting_meV": 0, "valence_spin_splitting_coefficient_α_eV_Å": 0.12, "conduction_spin_splitting_meV": 0, "conduction_spin_splitting_coefficient_α_eV_Å": "under 0.05"}, "ground_state": {"method": "r²SCAN", "program": "dft", "energy_above_hull_meV_per_atom": 49, "magnetic_order": "none"}, "notes_on_the_results": {"notes": ["Without the coupling, neither edge is a threefold level that lies clear of the other bands, so no split-off energy is given.", "Spins at the valence edge: the band's two branches lie within 1 meV of each other. Near Γ they part by 2αk, with a linear coefficient α of 0.12 eV Å along [1 0 0] and next to nothing across it. The spins keep mostly to one axis, along [0 1 0]. Their component along it makes up 100% of their squared length, with each direction of k weighted by its splitting squared. Rashba's pattern makes up 54% of the spins' squared length, with the same weights.", "Spins at the conduction edge: the band's two branches lie within 1 meV of each other. Near Γ they have no splitting that is linear in k, or one with a coefficient under 0.05 eV Å. The fit gives about 0.024, which is too small to be resolved here."]}, "run_times": {"this_property": ["r²SCAN+SOC single point with band energies (18 atoms, 24 k-points, with a search for the band edges over many further k-points): 1.8 min on 16 vCPUs (AMD EPYC)."]}}